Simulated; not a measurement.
{"material": "amorphous SiO₂/largely crystalline HfO₂ with an oxide layer of 75% La and 25% Li", "family": "dipole layers between amorphous silica and largely crystalline hafnia", "design": {"dopant": "La", "codopant": "Li", "share": 25}, "added_cations_1e14_per_cm2": {"La": 5.44, "Li": 1.81}, "method": "Learned potentials made this structure. NEP89 quenched the two films, and PET-MAD relaxed them, and then, with every mass set to 25 u, melted the middle of the stack at 5000 K, held it at 3200 K for 4.5 ps, cooled it to 1400 K in 9 ps and then to 100 K, and relaxed it. r²SCAN at 500 eV (PAW, Γ point, dipole correction) then relaxed it for up to 12 steps, towards 0.12 eV/Å. Atoms tagged 0 stayed where the potentials put them, and those tagged 2 moved as one body. The undoped stacks' and crystalline oxides' values were calculated beforehand in the DFT code, with the same PAW files. A threshold shift is the vacuum step of a blank, which is the same stack with a layer of HfO₂, less this stack's.", "check_against_measurements": "This method missed its check: for six elements, differences between mean shifts were 0.32 V off, where 0.25 was allowed and predicting no change gives 0.44. That supports a large change's direction, and not its size. The other quantities are unchecked. No measured shift was compared for Li.", "limits": "There is no silicon channel, gate metal or fixed charge, and the layer was put at the interface by hand. The potentials have no explicit long-range electrostatics. PET-MAD's energies favour large dipoles more than r²SCAN's do, so it probably exaggerates differences between layers. The slab's free faces can set its gap. The melt's height is fixed by an assumed volume for each oxide, which the added thickness mostly repeats.", "note": "This is one small glass. Its step scatters from glass to glass by 0.6 to 1.2 V, depending on the layer, so only the mean of many is a prediction. A state's shares are as the DFT code divides it among the atoms, and another division would give other shares.", "zero_of_the_shifts": "The blank only adds HfO₂ to HfO₂, which should shift nothing, yet its vacuum step lies 0.26 ± 0.05 V from that of the stack with no layer, for an unknown cause. So the zero of these shifts is unsure by about that much, and those from the blank were mostly more negative than the measured ones.", "threshold_shift_of_all_cells_V": {"mean": -0.738, "standard_error": 0.068, "cells": 127, "mean_from_the_stack_with_no_layer": -0.471}, "r2SCAN": {"vacuum_step_hafnia_less_silica_eV": 0.366, "slab_gap_eV": 3.863, "highest_filled_state_shares": {"O": 0.96, "Si": 0.0, "Hf": 0.03, "La": 0.01, "Li": 0.0}, "lowest_empty_state_shares": {"O": 0.71, "Si": 0.19, "Hf": 0.01, "La": 0.05, "Li": 0.04}, "threshold_shift_V": -2.143, "largest_force_left_eV_per_angstrom": 0.079, "dopants": {"La": {"effective_coordination_number": 5.66, "oxygen_bond_angstrom": 2.432, "share_of_its_oxygens_on_Si": 0.38, "share_of_its_oxygens_on_Hf": 0.67}, "Li": {"effective_coordination_number": 2.5, "oxygen_bond_angstrom": 1.9, "share_of_its_oxygens_on_Si": 1.0, "share_of_its_oxygens_on_Hf": 0.0}}, "Si_O_Si_bridges": 42, "oxygens_on_one_Si": 12, "O_O_bonds": 0}, "structure_from_the_learned_potentials": {"cell_angstrom": [10.5, 10.5, 30.0], "elements": "O O Si O Si Si Si O O O O Si O O O O O O O Si O Si O Si O Si Si O O Si O Si O O O O O Si O O Si O Si Si O O Si O O O O Si Si O O O Si O Si O O O O O O O O Si O Si Si O O O O O Hf O O Hf Hf Hf O O Hf O O O O O Hf O O Hf Hf Hf Hf O O O O O Hf O Hf O O O Hf O O O O O O O Hf Hf Hf Hf Hf O Hf Hf O O O O O O Hf O O Hf O O O Hf O O Hf O O O O O O O O La La La Li O O O O O La La Li La", "tags": "101011100100100101101010100100100100001110111010000001001110011101100010112121111111211222211212121111211221211222221111112121111111211112211111111111111111111111", "positions_angstrom": [[3.606, 1.364, 10.344], [4.858, 1.587, 7.968], [4.987, 6.898, 9.849], [4.294, 5.002, 7.046], [2.594, 3.558, 13.492], [2.744, 1.159, 11.737], [4.345, 1.404, 14.28], [9.667, 4.363, 6.451], [8.791, 8.791, 8.594], [2.249, 2.697, 12.11], [9.619, 6.216, 8.114], [8.195, 3.984, 7.071], [2.652, 7.69, 12.45], [8.882, 0.385, 5.499], [7.023, 5.058, 6.715], [0.012, 3.095, 10.096], [2.601, 3.229, 6.235], [1.507, 0.233, 11.38], [8.084, 2.403, 11.072], [2.325, 1.642, 6.335], [2.646, 5.091, 12.888], [7.65, 1.052, 6.345], [1.173, 8.213, 15.306], [9.894, 7.629, 8.85], [10.105, 6.693, 12.858], [5.708, 5.776, 7.303], [1.197, 8.036, 6.574], [9.093, 9.529, 14.993], [0.794, 8.129, 8.172], [0.125, 5.529, 7.02], [5.707, 8.174, 10.521], [8.999, 10.402, 8.6], [2.305, 1.253, 7.939], [6.973, 6.292, 14.681], [0.942, 1.291, 5.593], [7.701, 0.554, 7.897], [5.988, 5.991, 8.891], [3.509, 1.893, 8.845], [7.187, 10.17, 11.24], [7.988, 7.5, 11.447], [3.563, 6.398, 12.481], [0.524, 9.231, 5.722], [6.823, 8.602, 11.604], [5.882, 7.404, 14.284], [4.273, 6.042, 11.03], [8.339, 3.732, 8.668], [9.587, 0.453, 14.346], [3.242, 3.494, 8.855], [4.696, 9.592, 7.411], [5.389, 7.23, 6.641], [7.774, 2.646, 6.292], [4.857, 0.524, 6.71], [4.173, 8.086, 7.319], [8.859, 4.982, 11.064], [3.883, 7.493, 8.813], [3.593, 0.827, 5.726], [9.003, 3.576, 10.174], [6.336, 8.493, 13.126], [9.281, 6.524, 11.511], [1.544, 5.079, 7.68], [6.196, 0.616, 5.812], [1.482, 3.55, 14.621], [3.672, 0.631, 12.961], [10.227, 7.276, 10.383], [0.556, 6.672, 5.954], [9.363, 0.396, 10.089], [5.438, 8.351, 15.502], [10.387, 0.167, 6.079], [2.803, 8.039, 6.458], [2.924, 4.26, 7.45], [8.361, 0.792, 11.332], [10.269, 0.291, 7.69], [4.968, 2.798, 21.298], [8.495, 1.015, 21.59], [6.07, 4.536, 22.677], [7.633, 1.267, 18.017], [1.795, 6.282, 23.654], [5.056, 6.283, 21.042], [3.551, 1.004, 15.615], [10.177, 8.75, 16.778], [4.86, 6.079, 18.844], [3.512, 1.341, 17.65], [6.257, 5.253, 17.756], [8.4, 8.047, 21.668], [9.48, 1.034, 23.432], [7.268, 3.262, 20.01], [9.425, 6.86, 16.259], [6.068, 1.036, 22.684], [8.266, 2.784, 23.778], [3.124, 8.034, 23.615], [6.958, 6.288, 22.059], [0.764, 0.778, 20.192], [3.352, 6.455, 17.611], [1.795, 9.78, 23.657], [3.968, 7.968, 21.835], [6.958, 2.785, 22.059], [1.342, 2.675, 19.956], [8.264, 6.278, 23.774], [9.863, 6.458, 19.172], [0.927, 4.951, 17.142], [9.132, 4.436, 15.062], [5.873, 7.823, 18.739], [9.482, 4.534, 23.419], [2.28, 10.166, 17.818], [6.751, 3.104, 18.049], [3.12, 1.032, 23.605], [0.043, 2.776, 22.715], [3.61, 0.709, 19.758], [6.958, 9.786, 22.062], [8.546, 4.477, 21.723], [2.65, 6.335, 21.847], [8.264, 9.78, 23.785], [0.042, 6.281, 22.718], [0.042, 9.78, 22.727], [6.068, 8.036, 22.686], [0.755, 4.529, 24.492], [3.984, 4.571, 21.706], [4.063, 1.089, 21.783], [5.202, 9.553, 19.318], [9.084, 4.61, 19.747], [1.496, 5.928, 18.674], [3.321, 4.856, 19.718], [9.48, 8.034, 23.427], [8.443, 7.887, 19.518], [3.122, 4.536, 23.604], [5.002, 10.284, 17.514], [4.869, 2.679, 18.028], [2.475, 9.642, 21.739], [10.021, 9.206, 19.75], [7.529, 6.129, 20.11], [7.915, 5.509, 16.317], [5.001, 9.779, 21.37], [0.755, 1.034, 24.501], [9.185, 0.607, 19.359], [3.483, 8.34, 19.767], [8.299, 8.699, 17.651], [1.912, 2.501, 18.078], [1.794, 2.781, 23.652], [0.754, 8.028, 24.499], [7.216, 9.786, 19.994], [1.662, 9.553, 19.624], [0.659, 4.57, 20.083], [9.858, 2.578, 19.302], [2.516, 2.761, 21.704], [4.083, 3.019, 13.929], [10.07, 0.24, 17.501], [4.657, 6.517, 13.658], [5.94, 1.188, 14.378], [8.773, 1.621, 15.101], [7.349, 3.177, 14.018], [7.025, 10.243, 16.213], [0.544, 5.814, 14.903], [0.571, 1.26, 10.006], [9.075, 0.564, 12.746], [1.177, 7.948, 18.117], [8.658, 4.226, 17.779], [0.664, 0.46, 14.31], [6.836, 3.553, 15.989], [0.93, 8.992, 12.962], [10.42, 2.735, 16.666], [1.628, 3.816, 10.607], [3.222, 8.5, 16.507]]}, "structure_after_r2SCAN": {"cell_angstrom": [10.5, 10.5, 30.0], "elements": "O O Si O Si Si Si O O O O Si O O O O O O O Si O Si O Si O Si Si O O Si O Si O O O O O Si O O Si O Si Si O O Si O O O O Si Si O O O Si O Si O O O O O O O O Si O Si Si O O O O O Hf O O Hf Hf Hf O O Hf O O O O O Hf O O Hf Hf Hf Hf O O O O O Hf O Hf O O O Hf O O O O O O O Hf Hf Hf Hf Hf O Hf Hf O O O O O O Hf O O Hf O O O Hf O O Hf O O O O O O O O La La La Li O O O O O La La Li La", "tags": "101011100100100101101010100100100100001110111010000001001110011101100010112121111111211222211212121111211221211222221111112121111111211112211111111111111111111111", "positions_angstrom": [[3.648, 1.391, 10.339], [4.858, 1.587, 7.968], [5.035, 6.962, 9.832], [4.294, 5.002, 7.046], [2.593, 3.664, 13.4], [2.743, 1.213, 11.709], [4.393, 1.565, 14.162], [9.667, 4.363, 6.451], [8.791, 8.791, 8.594], [2.223, 2.747, 12.059], [9.619, 6.216, 8.114], [8.195, 3.984, 7.071], [2.539, 7.759, 12.227], [8.882, 0.385, 5.499], [7.023, 5.058, 6.715], [-0.027, 3.249, 10.183], [2.601, 3.229, 6.235], [1.513, 0.297, 11.305], [8.03, 2.507, 11.056], [2.325, 1.642, 6.335], [2.61, 5.165, 12.7], [7.65, 1.052, 6.345], [1.222, 8.4, 15.156], [9.894, 7.629, 8.85], [10.047, 6.784, 12.844], [5.708, 5.776, 7.303], [1.197, 8.036, 6.574], [9.171, 9.727, 14.852], [0.794, 8.129, 8.172], [0.125, 5.529, 7.02], [5.788, 8.299, 10.31], [8.999, 10.402, 8.6], [2.305, 1.253, 7.939], [6.893, 6.373, 14.44], [0.942, 1.291, 5.593], [7.701, 0.554, 7.897], [5.988, 5.991, 8.891], [3.509, 1.893, 8.845], [7.11, 10.312, 11.209], [7.994, 7.69, 11.438], [3.502, 6.528, 12.434], [0.524, 9.231, 5.722], [6.767, 8.732, 11.518], [5.788, 7.523, 14.207], [4.428, 6.176, 11.104], [8.339, 3.732, 8.668], [9.644, 0.66, 14.214], [3.242, 3.494, 8.855], [4.696, 9.592, 7.411], [5.389, 7.23, 6.641], [7.774, 2.646, 6.292], [4.857, 0.524, 6.71], [4.173, 8.086, 7.319], [8.718, 5.104, 11.048], [3.883, 7.493, 8.813], [3.593, 0.827, 5.726], [8.95, 3.684, 10.2], [6.124, 8.559, 12.964], [9.214, 6.626, 11.513], [1.544, 5.079, 7.68], [6.196, 0.616, 5.812], [1.514, 3.694, 14.553], [3.697, 0.712, 12.911], [10.212, 7.29, 10.376], [0.556, 6.672, 5.954], [9.319, 0.482, 10.058], [5.528, 8.502, 15.448], [10.387, 0.167, 6.079], [2.803, 8.039, 6.458], [2.924, 4.26, 7.45], [8.306, 0.895, 11.289], [10.269, 0.291, 7.69], [4.994, 3.087, 21.13], [8.528, 1.3, 21.406], [6.094, 4.822, 22.502], [7.692, 1.566, 17.835], [1.819, 6.568, 23.479], [5.078, 6.563, 20.884], [3.605, 1.201, 15.504], [10.203, 8.973, 16.642], [4.908, 6.358, 18.687], [3.551, 1.625, 17.526], [6.291, 5.551, 17.564], [8.414, 8.328, 21.485], [9.504, 1.32, 23.256], [7.282, 3.538, 19.844], [9.419, 7.095, 16.091], [6.092, 1.322, 22.509], [8.29, 3.069, 23.603], [3.148, 8.32, 23.44], [6.982, 6.574, 21.884], [0.782, 1.044, 20.02], [3.404, 6.744, 17.465], [1.819, 10.066, 23.482], [3.992, 8.248, 21.668], [6.982, 3.071, 21.884], [1.348, 2.953, 19.801], [8.288, 6.564, 23.599], [9.866, 6.743, 19.001], [0.96, 5.209, 17.049], [9.146, 4.653, 14.922], [5.952, 8.095, 18.664], [9.506, 4.82, 23.244], [2.326, 10.438, 17.693], [6.764, 3.372, 17.894], [3.144, 1.318, 23.43], [0.067, 3.062, 22.54], [3.698, 1.01, 19.59], [6.982, 10.072, 21.887], [8.576, 4.751, 21.547], [2.661, 6.624, 21.669], [8.287, 10.066, 23.61], [0.066, 6.567, 22.543], [0.066, 10.066, 22.552], [6.091, 8.322, 22.511], [0.779, 4.815, 24.316], [4.011, 4.851, 21.546], [4.097, 1.379, 21.621], [5.226, 9.832, 19.174], [9.106, 4.893, 19.574], [1.55, 6.199, 18.553], [3.349, 5.144, 19.556], [9.504, 8.32, 23.252], [8.429, 8.145, 19.345], [3.146, 4.822, 23.428], [5.072, 10.57, 17.373], [4.876, 2.999, 17.87], [2.495, 9.922, 21.559], [10.018, 9.473, 19.564], [7.537, 6.378, 19.94], [7.922, 5.753, 16.136], [5.027, 10.058, 21.217], [0.778, 1.32, 24.326], [9.186, 0.877, 19.23], [3.516, 8.624, 19.59], [8.315, 8.944, 17.473], [1.925, 2.748, 17.934], [1.818, 3.067, 23.477], [0.778, 8.314, 24.324], [7.25, 10.11, 19.817], [1.659, 9.811, 19.47], [0.676, 4.851, 19.937], [9.876, 2.852, 19.143], [2.539, 3.04, 21.531], [4.107, 3.168, 13.78], [10.083, 0.48, 17.325], [4.41, 6.732, 13.763], [5.988, 1.376, 14.203], [8.806, 1.835, 14.911], [7.333, 3.45, 13.862], [7.083, 10.49, 16.076], [0.608, 5.973, 14.847], [0.498, 1.411, 10.144], [9.122, 0.626, 12.622], [1.211, 8.212, 17.968], [8.66, 4.496, 17.608], [0.719, 0.668, 14.144], [6.833, 3.772, 15.839], [0.848, 9.096, 12.881], [10.372, 2.917, 16.571], [1.565, 3.999, 10.733], [3.256, 8.783, 16.375]]}, "run_times": ["melt and quench of 2 cells with the learned potential PET-MAD, 64 runs (162 atoms): 2,010 to 5,324 s each on 4 vCPUs (AMD EPYC, Intel Xeon).", "r²SCAN relaxation, 127 runs (162 atoms): 122 to 1,111 s each on 16 vCPUs (AMD EPYC, Intel Xeon).", "HSE06 single point, 4 runs (162 atoms): 418 to 564 s each on 16 vCPUs (AMD EPYC)."]}